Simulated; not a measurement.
{"material": "VIr₃ on AlN(10-10)", "family": "contacts to nitride semiconductors", "design": {"semiconductor": "AlN", "face": "(10-10)", "contact": "VIr3"}, "name": "VIr₃ on AlN(10-10)", "semiconductor": "AlN", "semiconductor_face": "(10-10)", "contact": "VIr3", "contact_structure": "relaxed from COD 1538096", "contact_space_group": "Pm-3m", "spin": "none, so any magnetic order is left out", "terminating_element": null, "segregated_element": null, "method": "Periodic cells of alternating semiconductor and contact, each with two interfaces and its own orientation of the contact, which takes the strain. The learned potential PET-MAD chose each cell's endings and arrangement. Our DFT code then relaxed all but the semiconductor's middle in r²SCAN (PAW, 480 eV). A barrier joins r²SCAN's Fermi level to the bulk's HSE06 band edges through the electrostatic potential in that middle, with spin–orbit coupling in the valence edge. It and the interface energy are means of the cell's two interfaces. The interface energy is against the bulk semiconductor and the strained contact, whose strain energy is the learned potential's, at the chemical potentials given, which are in the middle of any range that is left free, and against the pure element for any added atoms. That with no reservoir has each cell at the potentials that favour it least, of those that the two crystals allow. A relaxation has settled once its forces are under 0.12 eV/Å and the next step promises under 0.03 eV, or once they are under 0.35 eV/Å and two steps have gained under 0.03 eV.", "check_against_measurements": {"summary": "This method failed its comparison with measurements on such contacts. Against published electron barriers of 13 contacts on GaN and AlN, it was 1.16 eV off (root mean square), though studies of n-type and p-type layers differ by more than that among themselves. Within one study, the difference between two contacts was 1.00 eV off, which is worse than the 0.42 eV of predicting none. AlGaN₂, BN, most compounds and interface energies are unchecked. That comparison came before the search was made to favour stoichiometric faces, and a rerun of most of its cases was still worse than predicting none. The calculated gaps of GaN and AlN are 3.15 and 5.61 eV, against a measured 3.43 (Liu et al., MRS Proceedings) and 6.02 (Physical Review B 82, 075208, 2010). So these values are this method's, and aren't known to be a real contact's.", "properties": {}}, "notes": ["with one cell, the barrier is that of the arrangement found, and another search could give a different one", "every interface is clean and at 0 K; the search lets the outer 3 to 4 Å of each crystal mix, which for a reactive metal can take up most or all of the contact, as that may be only 11 Å thick", "the search is short and can miss the lowest arrangement, and the barriers have no image lowering or band bending", "the k-mesh is shifted to leave out the zone's centre, so states at a band's very edge aren't sampled; a negative barrier means that the Fermi level lies in the band, and its size is rough", "VASP supplied the band edges' small steps from the k-mesh to the true extrema, and the spin–orbit shift", "in choosing the cells, any more or less N than a stoichiometric face has was priced at whichever end of the semiconductor's range of chemical potentials favours it least"], "electron_barrier_eV": 3.16, "hole_barrier_eV": 2.45, "hse06_band_gap_eV": 5.61, "interface_energy_J_per_m2": 3.02, "interface_energy_with_no_reservoir_J_per_m2": 3.3, "values_are": "means over the cells", "cells_without_a_result": 0, "barrier_standard_error_eV": 0.27, "barrier_standard_error_is": "from the 0.27 eV by which such a contact's cells usually scatter", "chemical_potentials_against_the_elements_eV": {"Al": -1.63, "N": -1.63, "V": -1.07, "Ir": -0.36}, "cells": [{"contact_face": "(110)", "contact_strains_percent": [6.6, -5.9], "area_angstrom2": 61.8, "formula": "Al72Ir51N72V15", "electron_barrier_eV": 3.16, "hole_barrier_eV": 2.45, "interface_energy_J_per_m2": 3.02, "k_mesh": [4, 4, 1], "largest_force_eV_per_angstrom": 0.089, "relaxation_settled": true, "thickest_mixed_layer_angstrom": 0.0, "contact_atoms": 66, "contact_atoms_over_3.6_angstrom_from_the_semiconductors": 48, "structure_from_the_learned_potential": {"lattice_angstrom": [[6.212, 0.0, 0.0], [0.0, 9.947, 0.0], [0.52, 4.161, 39.708]], "species": ["Ir", "Ir", "Ir", "Ir", "Ir", "Ir", "Ir", "V", "V", "V", "Ir", "Ir", "Ir", "Ir", "Ir", "Ir", "Ir", "Ir", "Al", "Al", "N", "N", "N", "N", "Al", "Al", "Al", "N", "Al", "N", "N", "N", "Al", "Al", "N", "N", "Al", "Al", "Al", "Al", "N", "N", "N", "N", "N", "N", "Al", "Al", "Al", "Al", "Al", "N", "Al", "N", "Al", "N", "Al", "N", "Al", "N", "Al", "N", "Al", "N", "Al", "N", "Al", "N", "Al", "N", "Al", "N", "Al", "N", "Al", "N", "Al", "N", "Al", "N", "Al", "N", "Al", "N", "Al", "N", "Al", "N", "Al", "N", "Al", "N", "Al", "N", "Al", "N", "Al", "N", "Al", "N", "Al", "N", "Al", "N", "Al", "N", "Al", "N", "Al", "N", "Al", "N", "Al", "N", "Al", "N", "Al", "N", "Al", "N", "Al", "N", "Al", "N", "Al", "N", "Al", "N", "Al", "N", "Al", "Al", "Al", "Al", "N", "N", "N", "N", "N", "N", "Al", "Al", "Al", "Al", "N", "N", "Al", "Al", "N", "N", "N", "Al", "N", "Al", "Al", "Al", "N", "N", "N", "N", "Al", "Al", "Ir", "Ir", "Ir", "Ir", "Ir", "Ir", "Ir", "Ir", "V", "V", "V", "Ir", "Ir", "Ir", "Ir", "Ir", "Ir", "Ir", "V", "V", "V", "Ir", "Ir", "Ir", "Ir", "Ir", "Ir", "Ir", "Ir", "Ir", "V", "V", "V", "Ir", "Ir", "Ir", "Ir", "Ir", "Ir", "Ir", "Ir", "Ir", "V", "V", "V", "Ir", "Ir", "Ir"], "cartesian_positions_angstrom": [[2.54, 8.773, -15.842], [0.467, 2.18, -15.824], [4.621, 5.475, -15.793], [2.473, 3.908, -15.796], [4.543, 0.571, -15.803], [0.445, 7.193, -15.784], [4.584, 7.967, -14.491], [2.417, 6.136, -14.428], [4.543, 2.813, -14.416], [0.472, 9.401, -14.379], [2.375, 1.154, -14.366], [0.447, 4.653, -14.283], [4.709, 0.51, -13.216], [4.438, 5.646, -13.148], [2.659, 3.591, -13.148], [2.554, 8.673, -13.131], [0.429, 7.113, -13.075], [0.319, 2.278, -13.062], [0.041, 4.985, -11.28], [0.049, 9.928, -11.238], [0.029, 8.05, -11.191], [0.024, 3.109, -11.188], [3.079, 3.107, -11.123], [3.062, 8.118, -11.121], [3.094, 4.977, -11.09], [3.115, 9.981, -11.092], [4.657, 7.489, -10.382], [4.689, 5.596, -10.348], [4.668, 2.508, -10.361], [4.7, 0.619, -10.316], [1.539, 5.583, -10.297], [1.547, 0.625, -10.296], [1.545, 7.466, -10.287], [1.545, 2.502, -10.28], [4.658, 8.053, -8.554], [4.661, 3.087, -8.548], [4.668, 4.978, -8.51], [4.669, 9.944, -8.499], [1.548, 9.951, -8.491], [1.542, 4.978, -8.49], [1.546, 8.06, -8.501], [1.547, 3.088, -8.499], [3.111, 5.572, -7.637], [3.112, 0.6, -7.63], [6.204, 5.575, -7.621], [6.209, 0.6, -7.618], [3.11, 7.474, -7.625], [3.112, 2.502, -7.622], [6.202, 7.473, -7.62], [6.204, 2.498, -7.616], [3.108, 0.012, -5.823], [3.108, 8.06, -5.835], [3.108, 4.987, -5.825], [3.108, 3.088, -5.834], [6.211, 0.011, -5.817], [6.208, 8.061, -5.831], [6.21, 4.986, -5.818], [6.209, 3.088, -5.83], [1.553, 7.475, -4.931], [1.553, 5.576, -4.931], [1.553, 2.501, -4.931], [1.553, 0.602, -4.931], [4.659, 7.475, -4.931], [4.659, 5.576, -4.931], [4.659, 2.501, -4.931], [4.659, 0.602, -4.931], [4.659, 0.014, -3.138], [4.659, 8.062, -3.138], [4.659, 4.988, -3.138], [4.659, 3.089, -3.138], [1.553, 0.014, -3.138], [1.553, 8.062, -3.138], [1.553, 4.988, -3.138], [1.553, 3.089, -3.138], [3.106, 7.475, -2.242], [3.106, 5.576, -2.242], [3.106, 2.501, -2.242], [3.106, 0.602, -2.242], [6.212, 7.475, -2.242], [6.212, 5.576, -2.242], [6.212, 2.501, -2.242], [6.212, 0.602, -2.242], [6.212, 0.014, -0.448], [6.212, 8.062, -0.448], [6.212, 4.988, -0.448], [6.212, 3.089, -0.448], [3.106, 0.014, -0.448], [3.106, 8.062, -0.448], [3.106, 4.988, -0.448], [3.106, 3.089, -0.448], [4.659, 7.475, 0.448], [4.659, 5.576, 0.448], [4.659, 2.501, 0.448], [4.659, 0.602, 0.448], [1.553, 7.475, 0.448], [1.553, 5.576, 0.448], [1.553, 2.501, 0.448], [1.553, 0.602, 0.448], [1.553, 0.014, 2.242], [1.553, 8.062, 2.242], [1.553, 4.988, 2.242], [1.553, 3.089, 2.242], [4.659, 0.014, 2.242], [4.659, 8.062, 2.242], [4.659, 4.988, 2.242], [4.659, 3.089, 2.242], [6.212, 7.475, 3.138], [6.212, 5.576, 3.138], [6.212, 2.501, 3.138], [6.212, 0.602, 3.138], [3.106, 7.475, 3.138], [3.106, 5.576, 3.138], [3.106, 2.501, 3.138], [3.106, 0.602, 3.138], [3.106, 0.014, 4.931], [3.106, 8.062, 4.931], [3.106, 4.988, 4.931], [3.106, 3.089, 4.931], [6.212, 0.014, 4.931], [6.212, 8.062, 4.931], [6.212, 4.988, 4.931], [6.212, 3.089, 4.931], [1.555, 7.474, 5.823], [1.555, 5.575, 5.834], [1.555, 2.501, 5.825], [1.555, 0.603, 5.834], [4.658, 7.472, 5.818], [4.655, 5.575, 5.831], [4.657, 2.5, 5.819], [4.656, 0.603, 5.829], [4.652, 9.961, 7.616], [4.651, 4.989, 7.621], [1.561, 9.965, 7.622], [1.559, 4.99, 7.626], [4.658, 8.063, 7.617], [4.654, 3.091, 7.621], [1.562, 8.063, 7.631], [1.561, 3.088, 7.636], [6.208, 5.576, 8.502], [6.207, 0.605, 8.498], [6.204, 2.494, 8.49], [6.209, 7.467, 8.491], [3.119, 7.461, 8.5], [3.118, 2.495, 8.51], [3.11, 0.603, 8.547], [3.107, 5.57, 8.554], [6.207, 9.968, 10.28], [6.208, 4.984, 10.289], [6.209, 8.09, 10.295], [6.205, 3.101, 10.295], [3.153, 8.085, 10.318], [3.119, 9.975, 10.362], [3.141, 3.114, 10.347], [3.106, 5.007, 10.384], [1.566, 7.501, 11.09], [1.547, 2.497, 11.092], [1.513, 5.638, 11.124], [1.53, 0.625, 11.124], [4.685, 0.63, 11.188], [4.691, 5.566, 11.192], [4.713, 7.446, 11.239], [4.705, 2.508, 11.277], [4.982, 9.747, 13.063], [5.087, 4.628, 13.077], [1.004, 6.195, 13.132], [1.111, 1.105, 13.149], [2.892, 3.153, 13.163], [3.156, 7.979, 13.218], [5.116, 2.176, 14.293], [0.824, 8.621, 14.368], [5.134, 6.925, 14.371], [2.998, 0.348, 14.408], [0.87, 3.67, 14.425], [3.035, 5.49, 14.494], [5.107, 4.723, 15.79], [2.994, 8.046, 15.804], [0.926, 1.436, 15.801], [3.075, 3.0, 15.802], [5.132, 9.65, 15.828], [0.991, 6.297, 15.844], [0.924, 8.601, 17.084], [3.013, 5.284, 17.118], [5.073, 1.967, 17.106], [2.98, 0.492, 17.119], [5.048, 7.112, 17.139], [0.924, 3.781, 17.139], [0.963, 6.398, 18.501], [3.05, 3.07, 18.468], [5.102, 9.716, 18.495], [3.032, 8.053, 18.505], [5.119, 4.721, 18.522], [0.978, 1.404, 18.537], [5.072, 6.95, 19.848], [0.939, 3.632, 19.86], [3.01, 0.315, 19.853], [0.909, 8.779, 19.857], [2.979, 5.457, 19.857], [5.055, 2.144, 19.857], [5.105, 4.736, 21.2], [0.976, 1.408, 21.198], [3.044, 8.038, 21.175], [0.96, 6.4, 21.222], [3.035, 3.08, 21.209], [5.117, 9.702, 21.244], [2.993, 5.287, 22.62], [5.083, 1.969, 22.594], [0.928, 8.602, 22.601], [5.047, 7.125, 22.592], [0.907, 3.799, 22.575], [2.993, 0.467, 22.574]]}, "structure_relaxed_in_r2scan": {"lattice_angstrom": [[6.212, 0.0, 0.0], [0.0, 9.947, 0.0], [0.523, 4.15, 39.74]], "species": ["Ir", "Ir", "Ir", "Ir", "Ir", "Ir", "Ir", "V", "V", "V", "Ir", "Ir", "Ir", "Ir", "Ir", "Ir", "Ir", "Ir", "Al", "Al", "N", "N", "N", "N", "Al", "Al", "Al", "N", "Al", "N", "N", "N", "Al", "Al", "N", "N", "Al", "Al", "Al", "Al", "N", "N", "N", "N", "N", "N", "Al", "Al", "Al", "Al", "Al", "N", "Al", "N", "Al", "N", "Al", "N", "Al", "N", "Al", "N", "Al", "N", "Al", "N", "Al", "N", "Al", "N", "Al", "N", "Al", "N", "Al", "N", "Al", "N", "Al", "N", "Al", "N", "Al", "N", "Al", "N", "Al", "N", "Al", "N", "Al", "N", "Al", "N", "Al", "N", "Al", "N", "Al", "N", "Al", "N", "Al", "N", "Al", "N", "Al", "N", "Al", "N", "Al", "N", "Al", "N", "Al", "N", "Al", "N", "Al", "N", "Al", "N", "Al", "N", "Al", "N", "Al", "N", "Al", "N", "Al", "Al", "Al", "Al", "N", "N", "N", "N", "N", "N", "Al", "Al", "Al", "Al", "N", "N", "Al", "Al", "N", "N", "N", "Al", "N", "Al", "Al", "Al", "N", "N", "N", "N", "Al", "Al", "Ir", "Ir", "Ir", "Ir", "Ir", "Ir", "Ir", "Ir", "V", "V", "V", "Ir", "Ir", "Ir", "Ir", "Ir", "Ir", "Ir", "V", "V", "V", "Ir", "Ir", "Ir", "Ir", "Ir", "Ir", "Ir", "Ir", "Ir", "V", "V", "V", "Ir", "Ir", "Ir", "Ir", "Ir", "Ir", "Ir", "Ir", "Ir", "V", "V", "V", "Ir", "Ir", "Ir"], "cartesian_positions_angstrom": [[2.525, 8.846, -15.842], [0.469, 2.221, -15.868], [4.636, 5.471, -15.833], [2.471, 3.91, -15.791], [4.551, 0.603, -15.827], [0.459, 7.231, -15.792], [4.564, 7.947, -14.524], [2.392, 6.094, -14.521], [4.554, 2.772, -14.472], [0.474, 9.37, -14.421], [2.376, 1.188, -14.392], [0.403, 4.627, -14.263], [4.73, 0.5, -13.266], [4.378, 5.668, -13.18], [2.697, 3.612, -13.17], [2.542, 8.717, -13.129], [0.425, 7.081, -13.112], [0.311, 2.284, -13.074], [0.045, 5.01, -11.313], [0.03, 9.928, -11.262], [0.033, 8.045, -11.194], [0.023, 3.129, -11.185], [3.082, 3.126, -11.117], [3.062, 8.149, -11.112], [3.108, 4.991, -11.083], [3.132, 10.006, -11.1], [4.659, 7.497, -10.394], [4.702, 5.604, -10.328], [4.673, 2.519, -10.363], [4.704, 0.635, -10.284], [1.545, 5.592, -10.292], [1.54, 0.632, -10.304], [1.549, 7.476, -10.298], [1.544, 2.507, -10.297], [4.66, 8.061, -8.545], [4.664, 3.096, -8.534], [4.675, 4.987, -8.52], [4.67, 9.953, -8.506], [1.547, 9.959, -8.512], [1.543, 4.984, -8.506], [1.546, 8.067, -8.498], [1.547, 3.093, -8.5], [3.112, 5.576, -7.632], [3.109, 0.604, -7.625], [6.21, 5.58, -7.613], [6.213, 0.604, -7.61], [3.111, 7.479, -7.635], [3.112, 2.505, -7.631], [6.204, 7.478, -7.628], [6.206, 2.501, -7.622], [3.106, 0.013, -5.832], [3.108, 8.061, -5.831], [3.108, 4.988, -5.834], [3.108, 3.089, -5.83], [6.212, 0.012, -5.824], [6.209, 8.062, -5.826], [6.211, 4.987, -5.825], [6.21, 3.09, -5.825], [1.553, 7.475, -4.931], [1.553, 5.576, -4.931], [1.553, 2.501, -4.931], [1.553, 0.602, -4.931], [4.659, 7.475, -4.931], [4.659, 5.576, -4.931], [4.659, 2.501, -4.931], [4.659, 0.602, -4.931], [4.659, 0.014, -3.138], [4.659, 8.062, -3.138], [4.659, 4.988, -3.138], [4.659, 3.089, -3.138], [1.553, 0.014, -3.138], [1.553, 8.062, -3.138], [1.553, 4.988, -3.138], [1.553, 3.089, -3.138], [3.106, 7.475, -2.242], [3.106, 5.576, -2.242], [3.106, 2.501, -2.242], [3.106, 0.602, -2.242], [6.212, 7.475, -2.242], [6.212, 5.576, -2.242], [6.212, 2.501, -2.242], [6.212, 0.602, -2.242], [6.212, 0.014, -0.448], [6.212, 8.062, -0.448], [6.212, 4.988, -0.448], [6.212, 3.089, -0.448], [3.106, 0.014, -0.448], [3.106, 8.062, -0.448], [3.106, 4.988, -0.448], [3.106, 3.089, -0.448], [4.659, 7.475, 0.448], [4.659, 5.576, 0.448], [4.659, 2.501, 0.448], [4.659, 0.602, 0.448], [1.553, 7.475, 0.448], [1.553, 5.576, 0.448], [1.553, 2.501, 0.448], [1.553, 0.602, 0.448], [1.553, 0.014, 2.242], [1.553, 8.062, 2.242], [1.553, 4.988, 2.242], [1.553, 3.089, 2.242], [4.659, 0.014, 2.242], [4.659, 8.062, 2.242], [4.659, 4.988, 2.242], [4.659, 3.089, 2.242], [6.212, 7.475, 3.138], [6.212, 5.576, 3.138], [6.212, 2.501, 3.138], [6.212, 0.602, 3.138], [3.106, 7.475, 3.138], [3.106, 5.576, 3.138], [3.106, 2.501, 3.138], [3.106, 0.602, 3.138], [3.106, 0.014, 4.931], [3.106, 8.062, 4.931], [3.106, 4.988, 4.931], [3.106, 3.089, 4.931], [6.212, 0.014, 4.931], [6.212, 8.062, 4.931], [6.212, 4.988, 4.931], [6.212, 3.089, 4.931], [1.553, 7.473, 5.831], [1.555, 5.574, 5.831], [1.555, 2.501, 5.833], [1.555, 0.602, 5.83], [4.659, 7.471, 5.824], [4.656, 5.575, 5.827], [4.658, 2.5, 5.825], [4.657, 0.603, 5.825], [4.653, 9.96, 7.621], [4.651, 4.99, 7.628], [1.56, 9.964, 7.63], [1.558, 4.991, 7.634], [4.661, 8.063, 7.61], [4.659, 3.092, 7.613], [1.557, 8.063, 7.625], [1.56, 3.089, 7.632], [6.206, 5.58, 8.498], [6.207, 0.606, 8.498], [6.204, 2.497, 8.506], [6.207, 7.471, 8.511], [3.118, 7.465, 8.505], [3.123, 2.499, 8.52], [3.112, 0.609, 8.534], [3.108, 5.573, 8.545], [6.205, 9.967, 10.295], [6.208, 4.988, 10.298], [6.201, 8.092, 10.302], [6.206, 3.104, 10.292], [3.153, 8.095, 10.283], [3.121, 9.979, 10.361], [3.152, 3.117, 10.327], [3.107, 5.009, 10.393], [1.581, 7.52, 11.098], [1.558, 2.506, 11.084], [1.511, 5.662, 11.11], [1.531, 0.64, 11.116], [4.683, 0.644, 11.181], [4.692, 5.558, 11.193], [4.693, 7.44, 11.259], [4.706, 2.526, 11.314], [4.968, 9.747, 13.068], [5.083, 4.598, 13.116], [0.995, 6.228, 13.127], [1.141, 1.127, 13.167], [2.828, 3.181, 13.184], [3.179, 7.963, 13.258], [5.068, 2.141, 14.266], [0.824, 8.649, 14.388], [5.137, 6.879, 14.414], [3.004, 0.292, 14.467], [0.843, 3.614, 14.522], [3.013, 5.464, 14.532], [5.12, 4.747, 15.799], [3.006, 8.062, 15.816], [0.925, 1.426, 15.791], [3.089, 2.987, 15.836], [5.13, 9.697, 15.855], [0.971, 6.367, 15.84], [0.918, 8.582, 17.112], [3.001, 5.262, 17.124], [5.075, 1.96, 17.157], [2.953, 0.447, 17.116], [5.02, 7.056, 17.172], [0.903, 3.725, 17.137], [0.979, 6.405, 18.488], [3.05, 3.095, 18.484], [5.102, 9.735, 18.487], [3.032, 8.08, 18.521], [5.117, 4.745, 18.541], [0.987, 1.416, 18.568], [5.07, 6.936, 19.849], [0.935, 3.617, 19.884], [3.008, 0.302, 19.875], [0.882, 8.717, 19.863], [2.95, 5.384, 19.884], [5.027, 2.073, 19.86], [5.112, 4.757, 21.208], [0.974, 1.431, 21.212], [3.05, 8.05, 21.166], [0.956, 6.429, 21.242], [3.05, 3.088, 21.246], [5.125, 9.72, 21.267], [2.991, 5.27, 22.61], [5.073, 1.943, 22.626], [0.933, 8.588, 22.588], [5.024, 7.086, 22.615], [0.881, 3.739, 22.581], [2.974, 0.413, 22.599]]}}], "notes_on_the_results": {"notes": ["the search could add or remove atoms at the chemical potentials given, as if from a reservoir, and the interface energy includes what that gained; had the two crystals been their only source, with pure elements left over, the same cells would give 3.30 J/m², or less if those elements reacted in turn"]}, "run_times": ["structure search with the learned potential PET-MAD (210 atoms): 705 s on 16 vCPUs (Intel Xeon).", "r²SCAN relaxation in our DFT code (210 atoms): 234 s on 16 vCPUs (AMD EPYC).", "r²SCAN single point in our DFT code (210 atoms): 1,875 s on 16 vCPUs (AMD EPYC)."]}